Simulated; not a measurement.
{"formula": "Mg2HgS3", "space_group": "Fdd2", "property": "point defect", "of": {"defect": "Hg on S's site", "site": ["S", "16b", 0.0092, 0.4173, 0.8775]}, "method": {"name": "r²SCAN supercell at one k-point, searched from several starting structures in PBEsol, corrected for its size, and set against HSE06's band edges", "program": "VASP 6.6.1, with our DFT code for the band edges and the permittivity, and pydefect 0.10.1 for the correction"}, "notes": ["The remaining notes are on the crystal's structure and ground state.", "The gap in r²SCAN is typically 20 to 30% too narrow, by our tests."], "caution": "Some of these results are doubtful; see the notes after them.", "structure": {"cell": {"a": 8.116, "b": 24.353, "c": 11.504}, "sites": [["Mg", "8a", 0, 0, 0], ["Mg", "8a", 0, 0, 0.4986], ["Mg", "16b", 0.0015, 0.1657, 0.4978], ["Hg", "16b", 0.0004, 0.3312, 0.4989], ["S", "16b", 0, 0.2455, 0.3684], ["S", "16b", 0.0102, 0.0811, 0.875], ["S", "16b", 0.0092, 0.4173, 0.8775]], "relaxed_in": "r²SCAN", "starting_structure": "a calculated one from the Alexandria database"}, "values": {"host_band_gap_eV": 2.75, "stable_charges": null, "transition_levels": [{"charges": "+2/+1", "above_valence_band_eV": null, "below_conduction_band_eV": null}, {"charges": "+1/0", "above_valence_band_eV": null, "below_conduction_band_eV": null}, {"charges": "0/-2", "above_valence_band_eV": 2.56, "below_conduction_band_eV": 0.18}], "formation_energy_with_fermi_level_at_valence_band_top_eV": {"+2": -0.41, "+1": null, "0": 3.4, "-1": 6.27, "-2": 8.53, "-3": 11.81}, "formation_energy_with_fermi_level_in_mid_gap_eV": null, "growth_for_these_energies": {"favours_the_defect": "most", "chemical_potentials_from_elements_at_0_K_eV": {"Hg": 0.0, "S": -0.48}, "in_equilibrium_with": ["the phases into which the crystal would decompose, in its place", "elemental Hg", "solid HgS from the Materials Project"]}, "opposite_growth": {"chemical_potentials_from_elements_at_0_K_eV": {"Hg": -0.48, "S": 0.0}, "in_equilibrium_with": ["the phases into which the crystal would decompose, in its place", "elemental S", "solid HgS from the Materials Project"], "adds_to_formation_energy_eV": 0.96}, "unpaired_electrons": {"+2": 0, "+1": 1, "0": 0, "-2": 0}}, "ground_state": {"method": "r²SCAN", "program": "our DFT code", "energy_above_hull_meV_per_atom": 34, "magnetic_order": "none"}, "notes_on_the_results": {"notes": ["Charges from +2 to −4 were calculated, in a supercell of 72 atoms whose images lie 11.5 Å apart. There, at one mean-value k-point, away from Γ, VASP relaxed 24 defect structures with PBEsol, and then, with r²SCAN, the best at each charge that the defect held. A relaxation stops, often at its first step in the second functional, once it is predicted to gain under 4 meV more in the first or 8 meV in the second, and that gain is counted. One that runs out of steps may have up to 50 meV left. The size correction (after Kumagai and Oba) uses a static permittivity of 9.1 to 9.9 by axis. Of three sites it is on the one that is lowest at a charge of −4, by 0.10 and 0.55 eV in PBEsol. Its other charges were started only there, and on another site its levels may differ.", "Aligned by the mean electrostatic potential, HSE06's valence-band top lies 0.40 eV below r²SCAN's, and its conduction-band bottom 0.15 eV above r²SCAN's, whose gap is 2.20 eV with the supercell's settings. These values leave out spin–orbit coupling, which hardly changes the ground state's gap. Unless it is said below, a deep level stays put while those edges move, so its depth changes by that edge's shift.", "The charges' crossing (+2/0) lies 1.91 eV above the valence-band top. The level (0/−2) takes more than one electron at once (negative U), and there the charge −1 lies 0.31 eV higher.", "At a charge of −2, it has 3 S at 2.68 to 3.20 Å, 2 Mg at 2.79 to 2.92 Å and 1 Hg at 2.84 Å, where S had 3 Mg at 2.45 Å and 1 Hg at 2.57 Å (of which 1 Mg is now 4.19 Å away), and lies 1.8 Å off the site, and one S atom has moved 2.2 Å towards the defect's site. At a charge of 0, it has 3 Mg at 2.77 to 3.20 Å and 1 Hg at 2.85 Å, where S had 3 Mg at 2.45 Å and 1 Hg at 2.57 Å, and lies 0.8 Å off the site, and one Hg atom has moved 1.2 Å off its site. At a charge of +2, it has 1 Hg at 3.03 Å and 3 Mg at 3.10 Å, where S had 3 Mg at 2.45 Å and 1 Hg at 2.57 Å, and lies 0.3 Å off the site, and one Hg atom has moved 0.7 Å away from the defect's site. At a charge of +1 the defect has the localised electron. It is shared by two Hg, which close from 3.03 to 2.78 Å and hold 34% and 18% of its orbital.", "These energies put the crystal 34 meV per atom above its competing phases of other formulas, so it is taken as level with them, which narrows the chemical potentials' range or fixes them.", "The following capture's numbers are only for information, and aren't settled, since the energy of one of its two charges isn't. At a charge of +1 the defect can capture a hole from the valence-band top, which frees 1.75 eV. The atoms then move, by 8.8 amu^½ Å in mass-weighted distance, and give 0.71 eV to phonons, so the emission peaks at 1.05 eV. Of that relaxation, 0.15 eV is the correction for the cell's size, mostly for the ions' polarisation beyond it. The motion and its forces are only those within the cell. By the forces that set off that motion, the phonons' mean energy is 24 meV, and so the Huang–Rhys factor is 29. That makes the band 0.31 eV wide at half its height in the cold, and 0.47 eV at 300 K. The two states' parabolas cross 0.39 eV up, which is the classical barrier to capture without light. Any error in HSE06's gap passes into these energies.", "At a charge of −4 at least one starting structure didn't settle, or rearranged the whole cell, and is left out. That near the conduction-band bottom, and at so high a charge, (0/−2) may not lie in the gap at all, given the error of the correction for the cell's size.", "At a charge of +1 the electron is loosely trapped. In our tests such ones came out up to 1.1 eV deeper than in HSE06, so that charge's energy and levels aren't settled. That charge may be the lowest in mid-gap, so the energy there isn't settled. A separate search, for the crystal's doping limits, found this defect lower, with a formation energy at the valence-band top of −1.06 eV at a charge of +4, −1.05 eV at +2, 1.02 eV at +1, 5.71 eV at −1 and 8.09 eV at −2, though perhaps on another site. So a stable charge or a level may be missing or wrong here.", "These numbers aren't settled, and are only for information. The charges that came out stable are +2, +1, 0 and −2. With the Fermi level at the valence-band top, the formation energy came out at 1.34 eV at a charge of +1. A localised carrier's energy is from an orbital of the distorted cell without it, and moves with its band edge from r²SCAN to HSE06. Counted from the valence-band top, the runs put the level (+2/+1) at 1.75 eV and the level (+1/0) at 2.06 eV. In mid-gap the formation energy came out at 2.33 eV.", "With the Fermi level at the valence-band top, the formation energy is 15.62 eV at a charge of −4. By these runs that charge is never stable, and in a larger cell the defect may not keep it.", "With the Fermi level less than 0.21 eV above the valence-band top its energy is below zero, so it would form until it had pushed the Fermi level back.", "Only the nearest neighbours are listed, so longer bonds may be left out. HSE06 often makes so wide a gap too narrow, by a few tenths of an eV or, in the widest, by over 2 eV, so levels may lie further from one edge or both than is given, and one just inside the true gap may be missed. The edges' error also passes into the formation energies of charged states, and of those with a shallow or localised carrier."], "on_the_method": {"known_error": "This sort of defect wasn't checked systematically, but donors' levels deeper than 0.1 eV were 0.4 eV from measured ones on average, and anion vacancies' 0.6 eV; formation energies were 0.5 eV off for Schottky and Frenkel pairs, nearly all in halides, and a like calculation of neutral oxygen vacancies was 0.8 eV off."}}, "run_times": {"this_property": ["Our DFT code, r²SCAN single point (24 atoms, 25 k-points): 18 s on 4 vCPUs (AMD EPYC).", "Our DFT code, HSE06 single point (24 atoms, 25 k-points): 1.7 min on 32 vCPUs (AMD EPYC).", "Our DFT code, r²SCAN single point with band energies (24 atoms, 32 k-points, bands at 4 k-points): 32 s on 4 vCPUs (AMD EPYC).", "Our DFT code, r²SCAN DFPT Γ-point phonons, permittivity and Born charges with their ground state (24 atoms, 32 k-points, further k-points of its own for the field's response): 3.4 min on 16 vCPUs (AMD EPYC).", "pydefect, finite-size charge corrections, 30 runs: 2 to 6 s each on 4 vCPUs (AMD EPYC), summing to 97 s.", "Its runs, timed or not, include those on the perfect crystal, and any on an element, but not those behind its hull of competing phases."]}}